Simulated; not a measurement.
{"formula": "ZnSiP2", "space_group": "I-42d", "property": "a first look at the mean thermal expansion and, from orthorhombic up, each axis's", "method": {"name": "quasi-harmonic phonons in a learned potential, starting from the crystal as relaxed in r²SCAN", "program": "the learned potential PET-OMat", "settings": {"potential": "PET-OMat"}, "run_in": "PET-OMat", "by_quantity": ["bulk modulus: PET-OMat, Reuss's bound at 300 K, on a structure that the potential relaxed and DFT didn't", "Grüneisen parameter: PET-OMat, quasi-harmonic to first order, on a structure that the potential relaxed and DFT didn't, at 300 K", "heat capacity: PET-OMat, quasi-harmonic to first order, at constant pressure, on a structure that the potential relaxed and DFT didn't, at 300 K", "linear thermal expansion: PET-OMat, quasi-harmonic to first order, on a structure that the potential relaxed and DFT didn't, at 300 K; a mean over directions", "mean linear thermal expansion: PET-OMat, quasi-harmonic to first order, on a structure that the potential relaxed and DFT didn't; a mean over directions"], "in_general": "The potential, not DFT, relaxes the crystal, whose phonons are calculated with it pulled and pushed. Grüneisen's relation gives the expansion, at the volume of 0 K. A potential's phonons can change erratically with strain. Which axis expands most is often wrong. The potential gives the forces and stresses. Our own scripts relax the crystal and take its compliance and force constants by finite differences, phonopy interpolates those, and the scripts sum over the modes.", "caveats": ["This first-order formula was chosen here over the full quasi-harmonic one because it matched measured expansions better, and this crystal may have been among those compared."]}, "caution": "Some of these results are doubtful; see the notes after them.", "values": {"mean_linear_thermal_expansion_at_300_K_by_a_learned_potential_in_10⁻⁶/K": 5.4, "mean_linear_thermal_expansion_from_300_to_1000_K_by_a_learned_potential_in_10⁻⁶/K": 6.5, "mean_Grüneisen_parameter_at_300_K_by_a_learned_potential": 0.74, "thermal_pressure_coefficient_at_300_K_by_a_learned_potential_in_MPa/K": 1.34, "Reuss_bulk_modulus_at_300_K_by_a_learned_potential_in_GPa": "81.1 (and 84.1 at 0 K without vibrations)", "heat_capacity_at_constant_pressure_at_300_K_by_a_learned_potential_in_J/(K·mol_of_atoms)": 21.2, "thermal_expansion_along_a_at_300_K_by_a_learned_potential_in_10⁻⁶/K": 8.3, "thermal_expansion_along_b_at_300_K_by_a_learned_potential_in_10⁻⁶/K": 8.3, "thermal_expansion_along_c_at_300_K_by_a_learned_potential_in_10⁻⁶/K": -0.3}, "structure": {"cell": {"a": 5.377, "c": 10.466}, "sites": [["Zn", "4a", 0, 0, 0], ["Si", "4b", 0, 0, 0.5], ["P", "8d", 0.2668, 0.25, 0.125]], "relaxed_in": "r²SCAN", "starting_structure": "a calculated one from the Open Quantum Materials Database"}, "notes_on_the_results": {"notes": ["Thermal expansion, quasi-harmonic to first order, in the learned potential PET-OMat, which learned PBE. The potential itself relaxed the crystal, to 19.31 Å³ per atom, and every value here is for that structure, which DFT didn't relax. The phonons are on a dense mesh, with the crystal pulled and pushed a little. The axes are those of its cell in I-42d, with a = 5.41 and c = 10.54 Å. The values along them are very unsure: the length of our pulls alone can part two equivalent directions by 10 × 10⁻⁶/K, as it did when hcp Zr was treated as orthorhombic. It leaves out electrons, spins, defects, melting and other changes of phase, and any anharmonicity beyond the modes' shift with strain.", "At 300 K the mean linear coefficient is 5.4 × 10⁻⁶/K: 8.3 across c and −0.3 along c. The mean coefficient is 1.2 at 100 K, 4.1 at 200 K, 6.1 at 400 K, 6.4 at 500 K, 6.7 at 700 K, 6.9 at 1000 K and 7.0 at 1300 K, and averages 6.5 from 300 to 1000 K. The modes and the stiffness are kept as at 0 K, so a real crystal's coefficient usually rises further when hot.", "At 300 K the coefficient is the mean Grüneisen parameter, 0.74, times the heat capacity, 1.80 J/(K cm³), over three times the bulk modulus, 82.0 GPa by Reuss's bound, all at the volume that zero-point motion gives at 0 K. The first two multiply to the thermal pressure coefficient, by which the pressure rises at fixed volume: 1.34 MPa/K.", "The lowest third of the modes, at 120 cm⁻¹ on average and with 56% of their kinetic energy on Zn, have a Grüneisen parameter of −0.04, and add −0.1 × 10⁻⁶/K to the mean coefficient. For the middle third (280 cm⁻¹, 66% on P) those are 1.15 and 2.9, and for the highest (434 cm⁻¹, 56% on P) 1.32 and 2.7.", "If the cell were held, the thermal pressure would grow by 1.54 across c and 0.93 along c, in MPa/K. The compliances that turn that into strain, at the volume of 0 K, are S₁₁ + S₁₂ = 7.38, S₁₃ = −3.26 and S₃₃ = 10.5 per TPa.", "Zero-point motion changes the static crystal's volume by +0.56%, and warming to 300 K by a further +0.23%. That takes the bulk modulus from the static crystal's 84.1 GPa to 81.1. The heat capacity at 300 K is 21.1 J/(K·mol of atoms) at constant volume, and 21.2 at constant pressure."], "on_the_method": {"caveats": ["The phonons are on a dense mesh, with the crystal pulled and pushed a little. The axes are those of its cell in I-42d, with a = 5.41 and c = 10.54 Å. The values along them are very unsure: the length of our pulls alone can part two equivalent directions by 10 × 10⁻⁶/K, as it did when hcp Zr was treated as orthorhombic. It leaves out electrons, spins, defects, melting and other changes of phase, and any anharmonicity beyond the modes' shift with strain."]}}, "run_times": {"this_calculation": ["The learned potential PET-OMat, relaxation (8 atoms): 8 s on 4 vCPUs (AMD EPYC).", "The learned potential PET-OMat, relaxation, and quasi-harmonic phonons in supercells (8-atom unit cell): 1.8 min on 4 vCPUs (AMD EPYC).", "Together these used 7.7 vCPU-minutes."]}}